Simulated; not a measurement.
{"formula": "AlTaO4", "space_group": "I4_1md", "property": "point defect", "of": {"defect": "Cl on O's site", "site": ["O", "8b", 0, 0.1997, 0.2486]}, "method": {"name": "r²SCAN supercell at one k-point, searched from several starting structures in PBEsol, relaxed in VASP, given its energies by single points in our DFT code, corrected for its size, and set against HSE06's band edges", "program": "VASP 6.6.1 for the supercells' structures, with our DFT code for their energies, our DFT code for the band edges and the permittivity, and pydefect 0.10.1 for the correction", "known_error": "Twenty donors' levels were 0.15 eV from measured ones on average, but the seven deeper than 0.1 eV were 0.4 off and the worst 1.4; formation energies were 0.5 eV off for Schottky and Frenkel pairs, nearly all in halides, and a like calculation of neutral oxygen vacancies was 0.8 eV off. All those tests but the oxygen vacancies' had VASP's energies for the supercells, and not our DFT code's. The cells weren't relaxed again in our DFT code, which would usually change the energies only slightly. A capture's relaxation and emission peak are more sensitive to that."}, "notes": ["Charges from +1 to −1 were calculated, in a supercell of 96 atoms whose images lie 10.9 Å apart. There, at one mean-value k-point, away from Γ, VASP relaxed eleven defect structures with PBEsol, and then, with r²SCAN, the best at each charge that the defect held. A relaxation stops, often at its first step in the second functional, once it is predicted to gain under 4 meV more in the first or 8 meV in the second, and that gain is counted. One that runs out of steps may have up to 50 meV left. The size correction (after Kumagai and Oba) uses a static permittivity of 18 to 35 by axis. Of two sites it is on the one that is lowest at a charge of +1, by 0.83 eV in PBEsol. Its other charges were started only there, and on another site its levels may differ.", "Only the nearest neighbours are listed, so longer bonds may be left out. In such a compound of Ta, HSE06's gap may be too wide as well as too narrow, and the levels' depths err with it. The edges' error also passes into the formation energies of charged states, and of those with a shallow or localised carrier.", "The remaining notes are on the crystal's structure and ground state.", "In a wide-gap oxide of Ti, V, Nb, Ta, Mo or W, the gap in r²SCAN is typically 0 to 15% below the measured edge of absorption, by our tests."], "caution": "Some of these results are doubtful; see the notes after them.", "values": {"host_band_gap_eV": 4.28, "stable_charges": [1, 0], "further_charges_may_be_stable": true, "transition_levels": [{"charges": "+1/0", "above_valence_band_eV": 3.57, "below_conduction_band_eV": 0.7, "kind": "electron localised at the defect"}], "formation_energy_with_fermi_level_at_valence_band_top_eV": {"+1": -1.18, "0": 2.4}, "formation_energy_with_fermi_level_in_mid_gap_eV": 0.96, "growth_for_these_energies": {"favours_the_defect": "most", "chemical_potentials_from_elements_at_0_K_eV": {"Cl": -2.03, "O": -4.2}, "in_equilibrium_with": ["the phases into which the crystal would decompose, in its place", "solid Ta₂O₅ (structure by analogy)", "solid Ta₂Cl₅ from the Materials Project"]}, "unpaired_electrons": {"+1": 0, "0": 1}, "capture_of_a_carrier": {"charge_before": 0, "captures": "hole", "zero_phonon_line_eV": 3.57, "relaxation_energy_eV": 1.03, "mean_phonon_energy_meV": 67, "huang_rhys_factor": 15.2, "classical_barrier_to_nonradiative_capture_eV": 1.58, "emission_peak_if_radiative_eV": 2.55, "emission_width_at_300_K_eV": 0.67}}, "structure": {"cell": {"a": 6.468, "c": 5.914}, "sites": [["Al", "4a", 0, 0, 0], ["Ta", "4a", 0, 0, 0.4895], ["O", "8b", 0, 0.1941, 0.7623], ["O", "8b", 0, 0.1997, 0.2486]], "relaxed_in": "r²SCAN", "starting_structure": "a calculated one from the Alexandria database"}, "ground_state": {"method": "r²SCAN", "program": "our DFT code", "energy_above_hull_meV_per_atom": 42, "magnetic_order": "none"}, "notes_on_the_results": {"notes": ["Aligned by the mean electrostatic potential, HSE06's valence-band top lies 0.77 eV below r²SCAN's, and its conduction-band bottom 0.31 eV above r²SCAN's, whose gap is 3.19 eV with the supercell's settings. These values leave out spin–orbit coupling, which narrows the ground state's gap by 0.03 eV. Unless it is said below, a deep level stays put while those edges move, so its depth changes by that edge's shift.", "The formation energies and levels are from single points in our DFT code with r²SCAN, at the same k-point, on the structures that VASP relaxed: the perfect cell's and the defect's at charges of +1 and 0, and also as the trapped electron distorts it. The elements' energies are our DFT code's too, as the chemical potentials are. The structures, the spins, the orbitals that decide which states count and the relaxation that follows a capture are VASP's. So are r²SCAN's own gap and band edges above, and the energy by which the perfect crystal traps a carrier, which therefore compares only roughly with the energies here.", "At the level (+1/0) the electron is localised on a single Ta (one with 1 Cl and 5 O neighbours). Its energy is taken from the orbital that it fills, in the distorted cell with that orbital empty, since r²SCAN would spread it out, and moves with the conduction-band bottom from r²SCAN to HSE06. It isn't known whether the defect can turn negative, since no starting structure put a second electron into the first one's distortion.", "At a charge of +1, it has 2 Al at 2.20 to 2.22 Å and 1 Ta at 2.38 Å, where O had 1 Ta at 1.92 Å and 2 Al at 1.95 Å. At a charge of 0 the defect has the localised electron. 55% of its orbital is on one Ta, with 17% on another Ta nearby. The first Ta's 5 bonds to O, of 1.88 to 2.07 Å, lengthen by between 0.01 and 0.07 Å, and its bond to Cl, of 2.38 Å, shortens by 0.01 Å. Farther out, one Ta at 3.26 Å moves most, by 0.18 Å inwards.", "These energies put the crystal 14 meV per atom above its competing phases of other formulas, which is within the functional's error, so it is taken as level with them, which narrows the chemical potentials' range or fixes them.", "At a charge of 0 the defect can capture a hole from the valence-band top, which frees 3.57 eV. The atoms then move, by 3.0 amu^½ Å in mass-weighted distance, and give 1.03 eV to phonons, so the emission peaks at 2.55 eV. Of that relaxation, 0.35 eV is the correction for the cell's size, mostly for the ions' polarisation beyond it. The motion and its forces are only those within the cell. By the forces that set off that motion, the phonons' mean energy is 67 meV, and so the Huang–Rhys factor is 15. That makes the band 0.62 eV wide at half its height in the cold, and 0.67 eV at 300 K. The two states' parabolas cross 1.6 eV up, which is the classical barrier to capture without light. Any error in HSE06's gap passes into these energies. Stiff modes rule the phonons' mean energy, so the Huang–Rhys factor is a lower bound. The hole is taken from its band's edge, though by this method it first traps itself in this crystal, by 0.43 eV, which would lower the zero-phonon line by as much. In our tests in GaN, this method's emission peaks were 0.15 to 0.9 eV too low.", "At a charge of −1 the extra electrons spread widely from each of the search's usual starting structures that settled in PBEsol, whose conduction band lies too low. So four distorted starting structures were relaxed again at a k-point where that band lies 0.06 eV higher. None gave a settled structure with those electrons localised in the gap. A DX centre isn't ruled out.", "By this method an electron also traps itself in the perfect crystal, by 0.26 eV, so no more than the rest of its depth binds it to the defect.", "Cl₂ and O₂ are taken as no richer than at 1000 K and 1 bar, and all else is at 0 K. With the Fermi level less than 1.18 eV above the valence-band top its energy is below zero, so it would form until it had pushed the Fermi level back. The supercell's shape and volume were held, and the strain around this Cl reaches its images, so the formation energies may be too high or too low.", "The remaining notes are on the crystal's structure and ground state.", "The crystal lies 42 meV per atom above another structure of this formula, a measured one (COD 9004254) in space group Pbcn."]}, "run_times": {"this_property": ["Our DFT code, r²SCAN single point (12 atoms, 72 k-points): 15 s on 4 vCPUs (Intel Xeon).", "Our DFT code, HSE06 single point (12 atoms, 45 k-points): 11 s on 16 vCPUs (AMD EPYC).", "Our DFT code, r²SCAN single point with band energies (12 atoms, 192 k-points, bands at 4 k-points): 7 s on 4 vCPUs (Intel Xeon).", "Our DFT code, r²SCAN DFPT Γ-point phonons, permittivity and Born charges with their ground state (12 atoms, 72 k-points, further k-points of its own for the field's response): 22 s on 16 vCPUs (AMD EPYC).", "pydefect, finite-size charge corrections, 14 runs: 2 to 4 s each on 4 vCPUs, summing to 30 s.", "Our DFT code, r²SCAN single point, 4 runs (96 atoms, 1 k-point): from 19 s to 71 s (charged cell) on 4 vCPUs (Intel Xeon), summing to 2.5 min.", "Our DFT code, r²SCAN single point with band energies (12 atoms, 192 k-points, bands at 18 k-points): 25 s on 4 vCPUs (Intel Xeon).", "Its runs, timed or not, include those on the perfect crystal, and any on an element, but not those behind its hull of competing phases."]}}